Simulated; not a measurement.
{"formula": "Ba2ZnP2", "space_group": "Ibam", "property": "electronic permittivity and Born charges", "method": {"name": "HSE06 perturbation theory, with the ions held, on the structure from r²SCAN+rVV10", "program": "dft", "known_error": "In our tests of HSE06 on 19 crystals without moments, the electronic permittivity was typically 2% from the measured one, and at worst 35% too low."}, "notes": ["Those differ slightly, which adds to the error of any difference between the runs, and can by itself fail a check.", "The indices and the reflectance, at normal incidence, hold well below the gap and above the vibrations, and the polarisability is by Clausius and Mossotti's relation. A single permittivity is a mean over directions, and the single index and the reflectance follow from the mean electronic permittivity. The principal indices are listed lowest first, and the birefringence is their spread.", "Tensors have x along a and y in the plane of a and b, and a Born tensor is that of the atom at its site's listed position, with a row for each direction of the field.", "The structure's stability wasn't tested in HSE06."], "caution": "Some of these results are doubtful; see the notes after them.", "structure": {"cell": {"a": 6.747, "b": 13.142, "c": 6.366}, "sites": [["Ba", "8j", 0.1922, 0.36, 0], ["Zn", "4a", 0, 0, 0.25], ["P", "8j", 0.1978, 0.1052, 0]], "relaxed_in": "r²SCAN+rVV10", "starting_structure": "a calculated one, made by putting other elements into a structure from the Materials Project or the Crystallography Open Database and relaxing it with the learned potential PET-OMat"}, "values": {"electronic_permittivity": 7.96, "refractive_index": 2.82, "principal_refractive_indices": [2.714, 2.736, 3.008], "birefringence": 0.294, "reflectance_below_the_gap": 0.227, "electronic_polarisability_Å3_per_formula_unit": 23.5, "electronic_permittivity_tensor": [[7.48, 0, 0], [0, 7.36, 0], [0, 0, 9.05]], "born_charges_e": [{"site": "Ba", "mean": 2.64, "tensor": [[2.63, 0.55, 0], [0.19, 2.54, 0], [0, 0, 2.76]]}, {"site": "Zn", "mean": 1.55, "tensor": [[1.24, 0, 0], [0, 1.07, 0], [0, 0, 2.35]]}, {"site": "P", "mean": -3.42, "tensor": [[-3.25, -0.54, 0], [-0.48, -3.08, 0], [0, 0, -3.93]]}]}, "ground_state": {"method": "r²SCAN+rVV10", "program": "dft", "energy_above_hull_meV_per_atom": 0, "magnetic_order": "none"}, "notes_on_the_results": {"notes": ["The field's first k-mesh was too coarse, so HSE06's response is from a finer one.", "Where the gap without exact exchange is narrow or closed, as it is here, HSE06's electronic permittivity can be far off.", "The remaining notes are on the crystal's structure and ground state.", "At its size, the gap in r²SCAN+rVV10 is typically 20 to 40% too narrow, by our tests, and can be under half the real one."]}, "run_times": {"this_property": ["HSE06 single point (10 atoms, 32 k-points): 14 s on 16 vCPUs (Intel Xeon).", "HSE06 DFPT permittivity and Born charges with their ground state (10 atoms, 32 k-points): 11 min on 32 vCPUs (Intel Xeon).", "r²SCAN DFPT permittivity and Born charges with their ground state (10 atoms, 32 k-points): 45 s on 16 vCPUs (Intel Xeon).", "r²SCAN DFPT permittivity and Born charges with their ground state (10 atoms, 75 k-points, 400-point k-mesh for the density and further k-points of its own for the field's response): 56 s on 16 vCPUs (AMD EPYC).", "HSE06 DFPT permittivity and Born charges with their ground state (10 atoms, 135 k-points, further k-points of its own for the field's response): 2.5 min on 32 vCPUs (Intel Xeon).", "Together these used 7.9 vCPU-hours."]}}